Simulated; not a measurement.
{"formula": "NaTi2N3", "space_group": "Cmcm", "property": "effective masses", "method": {"name": "r²SCAN without spin–orbit coupling or phonons, as the bare bands' conductivity masses, averaged over each edge's carriers at 300 K", "program": "The DFT code and BoltzTraP2 26.3.1"}, "notes": ["A carrier's mass is the harmonic mean over directions.", "The distance to the next band is the least at one k-point, among the states within 0.1 eV of the edge."], "caution": "Some of these results are doubtful; see the notes after them.", "structure": {"cell": {"a": 10.39, "b": 6.653, "c": 4.233}, "sites": [["Na", "4c", 0, 0.1331, 0.25], ["Ti", "8g", 0.1677, 0.6571, 0.25], ["N", "4c", 0, 0.7557, 0.25], ["N", "8g", 0.1952, 0.3609, 0.25]], "relaxed_in": "r²SCAN", "starting_structure": "a calculated one, made by putting other elements into a structure from the Materials Project or the Crystallography Open Database and relaxing it with the learned potential PET-OMat"}, "values": {"electron_mass_mₑ": 0.2, "electron_masses_by_direction_mₑ": {"along b": 0.087, "along c": 0.32, "along a": 7.5}, "electron_density_of_states_mass_mₑ": 0.51, "effective_density_of_conduction_states_at_300_K_per_cm3": 9.1e+18, "conduction_bottom_at": "Γ", "distance_to_the_next_conduction_band_eV": 1.46, "hole_mass_mₑ": 0.19, "hole_masses_by_direction_mₑ": {"along b": 0.088, "along c": 0.21, "along a": 8.5}, "hole_density_of_states_mass_mₑ": 0.48, "effective_density_of_valence_states_at_300_K_per_cm3": 8.4e+18, "valence_top_at": "Γ", "distance_to_the_next_valence_band_eV": 0.56}, "ground_state": {"method": "r²SCAN", "program": "dft", "energy_above_hull_meV_per_atom": 73, "magnetic_order": "none"}, "notes_on_the_results": {"notes": ["The gap of these bands, 0.26 eV, is well under HSE06's with spin–orbit coupling, 0.82, so a light band's mass is probably too light.", "The remaining notes are on the crystal's structure and ground state.", "The crystal lies 73 meV per atom above another structure of this formula, one from our own calculations in space group P-3m1.", "In r²SCAN, a gap as narrow as this crystal's is often half the real one, or less."], "on_the_method": {"known_error": "These bands' gap is far from HSE06's, which our tests don't cover, and a light band's mass can then be off by a factor of two or more."}}, "run_times": {"this_property": ["r²SCAN single point with band energies (12 atoms, 150 k-points, bands at 72 k-points): 12 s on 4 vCPUs (Intel Xeon).", "r²SCAN single point with band energies, 5 runs (12 atoms, 150 k-points): from 5 s (bands at 127 k-points) to 11 s (bands at 320 k-points) on 16 vCPUs (AMD EPYC), summing to 43 s.", "BoltzTraP2, band interpolation and Boltzmann transport (12 atoms, 3 bands, 625 irreducible k-points): 25 s on 4 vCPUs (Intel Xeon).", "Together these used 14 vCPU-minutes."]}}